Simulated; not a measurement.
{"property": "hyperfine couplings of a paramagnetic defect, as ESR and ENDOR would see them", "host": "wurtzite AlN", "formula": "AlN", "defect": "Be on a site of Al next to Zn on a site of Al", "symbol": "Be_Al–Zn_Al", "charge": 1, "spin_S": "3/2", "method": "Every coupling is calculated by DFT, and not measured, in the plane-wave PAW program VASP 6.6.1 (a patched build), with the tensors as in Szász, Hornos, Marsman and Gali (Phys. Rev. B 88, 075202). Each is under its method's name: the screened hybrid HSE06; DD-PBE0, an unscreened hybrid with a share of 1/ε∞ = 0.236 of exact exchange (with ε∞ from r²SCAN in our DFT code); the meta-GGA r²SCAN; or the GGA PBEsol. With less exact exchange a trapped carrier tends to spread further. The cell has 160 sites, on r²SCAN's lattice from our DFT code, with the Γ point alone, a cutoff of 400 eV and the PAW files Al_GW, Be_sv, N and Zn_GW. The starting structure and the spin came from an earlier search over sites, shapes and spins, in r²SCAN and HSE06 in our DFT code. HSE06 relaxed it at that spin, aiming at forces under 0.05 eV/Å. Each method was then made self-consistent at that one structure and spin, from HSE06's orbitals. To show the one k-point's error, which is probably smaller in the hybrids, PBEsol was also run on a 2×2×2 Monkhorst–Pack mesh. The contact term includes VASP's perturbative term for the core's polarisation at N, which VASP finds with a GGA's potential in every method. It leaves out the frozen core's polarisation at Al and Zn. No zero-field splitting is given, since this method can't give one for spins on heavier atoms or on separate anions. The calculation is scalar-relativistic, with no spin–orbit coupling, and so has no g shift and no orbital term. It has no vibrations either. Nuclear spins, moments and abundances are from EasySpin's table, after Stone (IAEA INDC(NDS)-0658 and 0650). For Zn the quadrupole moment is from Stone's later table (INDC(NDS)-0833).", "lab_check": "For nuclei other than transition-metal guests' own, the method passed its check against 73 measured couplings of 45 centres: HSE06's median error in a coupling's size was 7%, with 65 within 30%. DD-PBE0's was 7%, r²SCAN's 10% and PBEsol's 19%. HSE06's median error in 16 measured quadrupole couplings' sizes was 8%, and 58 of 71 centres had the point group of their source's model. Signs weren't checked, and many of the measured values were read from abstracts or from others' tables. Another 8 measured centres have no finished calculation.", "known_error": "In tests in HSE06 on a few centres, the largest coupling of the atom with the most spin changed by up to 7% in a cell twice as large (5 centres, in SiC, AlN, Si₃N₄ and HfO₂), by up to 3% with a higher cutoff and finer grids (9 centres), and by under 1% when relaxed further (10). In the first two of those tests, weaker couplings changed by up to 11% and 6%. All of those were at the Γ point. For five more centres in smaller cells of InGaZnO₄, In₂O₃ and ZnO, three of them at a mean-value point, the higher cutoff and finer grids changed none by over 4%. In narrower gaps the spin reaches further, and the errors are larger: for Se⁺ in Si, in PBEsol, 512 sites on a mesh changed the nearest Si's coupling by about 20%, and a weaker one by over a factor of two. Each PAW file was tested on a few small radicals or free ions, against all-electron X2C in PySCF in the same functional, with the coupling's operator by our own code. Each isotope below has VASP's error in a for the worst test with s-like spin, and for the worst with pure p or d spin, whose a comes from polarisation alone, where there was such a test. Those errors are percentages of the all-electron HSE06 value, and a positive one lies on the side away from zero. With p or d spin, much of r²SCAN's and PBEsol's difference from HSE06 in a is this error in the core's treatment, so b and the atoms' spins compare the functionals more fairly. The field gradients weren't tested in that way. Quadrupole couplings of B, Zn, Ga, Ge and In may be somewhat off. Searching 61 defects again, with three times the random moves, found a lower state at 7 of their 183 stable charges (4%).", "definitions": "Couplings are for H = S·A·I, with the state's whole spin S, and include the sign of the isotope's magnetic moment. The isotropic part a is the contact term. The axial part b is half of the dipolar principal value of largest size, so an axial tensor has a + 2b along its axis and a − b across it. At g = 2, 28.0 MHz splits a line by 1 mT. Vzz is the electric field gradient's principal value of largest size, and η is |Vxx − Vyy|/|Vzz|. In the methods other than HSE06, b and Vzz are from the principal values whose axes lie nearest to HSE06's. An atom's spin is the net spin, in electrons, of all the space that is nearer to it than to any other atom, so a vacancy's is shared among its neighbours. The parts by angular momentum are those within its PAW sphere, which misses much of a diffuse orbital and can take in some of a neighbour's. Places are in Å from the defect's middle. They and the axes are in the Cartesian frame of the primitive cell below. A small v is a vacancy.", "notes": ["The search met a lower state, at this charge or another, in which the host had rearranged further or another defect had formed. That state wasn't taken as a start.", "The search's lowest state has opposed spins, whose couplings one determinant can't give, so the state with those spins parallel is given by our choice.", "Another state, with Sz = 1/2, was relaxed too, and in HSE06 lies 0.06 eV below this one, which is too close to tell which is the ground state. That one has opposed spins, and so is a mixture of spin states, whose own energies usually lie further apart.", "In PBEsol a level is partly filled, or a filled one lies above an empty one, so there the state isn't a gapped ground state at this spin.", "The quadrupole coupling of Al may be somewhat too small, through its PAW file.", "The quadrupole coupling of Be may be somewhat too large, through its PAW file.", "In r²SCAN the a of Be is a little rough. "], "structure_in_HSE06": {"in_words": "One Be lies 0.41 Å from a 4-fold site of Al, with 3 N at 1.69 to 1.77 Å. One Zn lies on a 4-fold site of Al, with 4 N at 1.91 to 2.17 Å. Those two atoms are 2.95 Å apart.", "atoms_as_element_x_y_z_spin": ["Be 0.85 0.49 1.10 0.01", "Zn -0.85 -0.49 -1.10 0.10", "N 0.79 2.18 0.94 0.03", "N 2.28 -0.40 0.93 0.03", "N -0.68 -0.39 1.06 0.65", "N -0.73 -2.34 -1.59 0.17", "N -2.39 0.54 -1.59 0.17", "N 0.92 0.53 -1.63 0.56", "N 0.80 0.46 3.66 0.78"]}, "spin_on_all_atoms_by_element": {"HSE06": {"Al": 0.01, "Be": 0.01, "N": 2.87, "Zn": 0.1}, "DD-PBE0": {"Al": 0.01, "Be": 0.01, "N": 2.87, "Zn": 0.1}, "r²SCAN": {"Al": 0.02, "Be": 0.01, "N": 2.86, "Zn": 0.12}, "PBEsol": {"Al": 0.08, "Be": 0.02, "N": 2.78, "Zn": 0.12}, "PBEsol on the mesh": {"Al": 0.08, "Be": 0.02, "N": 2.78, "Zn": 0.12}}, "isotopes": {"⁶⁷Zn": {"I": "5/2", "γ/2π_MHz/T": 2.669, "Q_barn": 0.122, "natural_abundance_percent": 4.1, "tests_on_radicals": {"with s-like spin": {"all_electron_a_in_HSE06_MHz": 577, "VASP's_error_percent": {"HSE06": -2, "r²SCAN": -1, "PBEsol": 0}}, "VASP's_error_in_b_in_HSE06_percent": 3}}, "⁹Be": {"I": "3/2", "γ/2π_MHz/T": -5.983, "Q_barn": 0.0529, "natural_abundance_percent": 100.0, "tests_on_radicals": {"with s-like spin": {"all_electron_a_in_HSE06_MHz": -180, "VASP's_error_percent": {"HSE06": 0, "r²SCAN": -8, "PBEsol": 1}}, "VASP's_error_in_b_in_HSE06_percent": -4}}, "¹⁴N": {"I": "1", "γ/2π_MHz/T": 3.078, "Q_barn": 0.02044, "natural_abundance_percent": 99.632, "tests_on_radicals": {"with s-like spin": {"all_electron_a_in_HSE06_MHz": 127, "VASP's_error_percent": {"HSE06": 2, "r²SCAN": 13, "PBEsol": 5}}, "with pure p spin": {"all_electron_a_in_HSE06_MHz": 26.2, "VASP's_error_percent": {"HSE06": 6, "r²SCAN": 67, "PBEsol": 22}}, "VASP's_error_in_b_in_HSE06_percent": 3}}, "²⁷Al": {"I": "5/2", "γ/2π_MHz/T": 11.103, "Q_barn": 0.1466, "natural_abundance_percent": 100.0, "tests_on_radicals": {"with s-like spin": {"all_electron_a_in_HSE06_MHz": 640, "VASP's_error_percent": {"HSE06": -1, "r²SCAN": -5, "PBEsol": 0}}, "with pure p spin": {"all_electron_a_in_HSE06_MHz": -118, "VASP's_error_percent": {"HSE06": 4, "r²SCAN": 11, "PBEsol": -4}}, "VASP's_error_in_b_in_HSE06_percent": 0}}}, "about_the_shells": "No symmetry was imposed on the runs. The approximate point group has those of the crystal's operations that keep the nearby atoms within 0.07 Å (0.2 Å in a flexible network, if its bonds match), and the main spins and their couplings within 15%, in HSE06 or on a mesh if one was run. Spins and tensors are averaged over it, since the supercell and its k-point often have less symmetry than the defect. Where they split like nuclei by more than that, the group found is too low. A shell is the nuclei of one element that lie about as far from the defect's middle and whose principal values match within about 5% of the largest, by symmetry or by chance. Its values are their mean, and its place, neighbours and axis are those of one of them. Only the defect's own atoms, those with the most spin and the most strongly coupled are given, and none that lies nearly as close to the defect's image in the next cell. The values are for one frozen structure, whose spin can be gathered on fewer atoms than ESR finds. A real centre that hops or tunnels between like distortions shows their average, and one on another of the host's sites may differ.", "approximate_point_group": "Cs", "shells": [{"nucleus": "⁶⁷Zn", "count": 1, "role": "the defect's own", "place_Å": "-0.85 -0.49 -1.10", "from_the_nearest_atom_with_the_most_spin_Å": 5.13, "neighbours": "4 N at 1.91 to 2.17 Å", "spin_on_each_atom": {"HSE06": 0.103, "DD-PBE0": 0.104, "r²SCAN": 0.116, "PBEsol": 0.122, "PBEsol on the mesh": 0.125}, "spin_in_its_sphere_in_HSE06": {"s": -0.03, "p": 0.053, "d": 0.09}, "isotropic_a_MHz": {"HSE06": -46.0, "DD-PBE0": -45.6, "r²SCAN": -36.6, "PBEsol": -15.6, "PBEsol on the mesh": -15.5}, "axial_b_MHz": {"HSE06": -1.54, "DD-PBE0": -1.53, "r²SCAN": -1.26, "PBEsol": -1.08, "PBEsol on the mesh": -1.19}, "principal_values_in_HSE06_MHz": [-49.1, -44.9, -44.0], "axis_of_b_in_HSE06": "-0.50 0.87 0.00", "quadrupole_coupling_eQVzz/h_MHz": {"HSE06": -36.6, "DD-PBE0": -36.5, "r²SCAN": -33.4, "PBEsol": -30.2, "PBEsol on the mesh": -31.0}, "η_in_HSE06": 0.59}, {"nucleus": "⁹Be", "count": 1, "role": "the defect's own", "place_Å": "0.85 0.49 1.10", "from_the_nearest_atom_with_the_most_spin_Å": 2.56, "neighbours": "3 N at 1.69 to 1.77 Å", "spin_on_each_atom": {"HSE06": 0.015, "DD-PBE0": 0.015, "r²SCAN": 0.009, "PBEsol": 0.019, "PBEsol on the mesh": 0.016}, "spin_in_its_sphere_in_HSE06": {"s": -0.003, "p": -0.002}, "isotropic_a_MHz": {"HSE06": 1.46, "DD-PBE0": 1.44, "r²SCAN": 1.64, "PBEsol": 0.3, "PBEsol on the mesh": 0.35}, "axial_b_MHz": {"HSE06": 0.36, "DD-PBE0": 0.36, "r²SCAN": 0.32, "PBEsol": 0.28, "PBEsol on the mesh": 0.28}, "principal_values_in_HSE06_MHz": [2.19, 1.23, 0.97], "axis_of_b_in_HSE06": "-0.50 0.87 0.00", "quadrupole_coupling_eQVzz/h_MHz": {"HSE06": 2.02, "DD-PBE0": 2.02, "r²SCAN": 1.94, "PBEsol": 1.88, "PBEsol on the mesh": 1.87}, "η_in_HSE06": 0.33}, {"nucleus": "¹⁴N", "count": 1, "role": "the one with the most spin in HSE06", "place_Å": "0.80 0.46 3.66", "neighbours": "3 Al at 1.89 Å", "spin_on_each_atom": {"HSE06": 0.776, "DD-PBE0": 0.773, "r²SCAN": 0.744, "PBEsol": 0.648, "PBEsol on the mesh": 0.635}, "spin_in_its_sphere_in_HSE06": {"s": 0.018, "p": 0.494}, "isotropic_a_MHz": {"HSE06": 7.5, "DD-PBE0": 7.32, "r²SCAN": 14.7, "PBEsol": 5.63, "PBEsol on the mesh": 5.59}, "core's_part_of_a_in_HSE06_MHz": -11.8, "axial_b_MHz": {"HSE06": 11.9, "DD-PBE0": 11.8, "r²SCAN": 11.6, "PBEsol": 9.77, "PBEsol on the mesh": 9.61}, "principal_values_in_HSE06_MHz": [31.2, -4.48, -4.21], "axis_of_b_in_HSE06": "0.00 0.00 1.00", "quadrupole_coupling_eQVzz/h_MHz": {"HSE06": 5.73, "DD-PBE0": 5.72, "r²SCAN": 5.45, "PBEsol": 4.72, "PBEsol on the mesh": 4.6}, "η_in_HSE06": 0.01}, {"nucleus": "¹⁴N", "count": 1, "place_Å": "-0.68 -0.39 1.06", "from_the_nearest_atom_with_the_most_spin_Å": 3.11, "neighbours": "1 Be at 1.77 Å, 2 Al at 1.92 Å and 1 Zn at 2.17 Å", "spin_on_each_atom": {"HSE06": 0.649, "DD-PBE0": 0.646, "r²SCAN": 0.594, "PBEsol": 0.492, "PBEsol on the mesh": 0.502}, "spin_in_its_sphere_in_HSE06": {"s": 0.014, "p": 0.427}, "isotropic_a_MHz": {"HSE06": 5.59, "DD-PBE0": 5.38, "r²SCAN": 11.7, "PBEsol": 4.15, "PBEsol on the mesh": 4.23}, "core's_part_of_a_in_HSE06_MHz": -10.3, "axial_b_MHz": {"HSE06": 9.72, "DD-PBE0": 9.69, "r²SCAN": 8.9, "PBEsol": 6.54, "PBEsol on the mesh": 6.76}, "principal_values_in_HSE06_MHz": [25.0, -4.8, -3.47], "axis_of_b_in_HSE06": "0.09 0.05 0.99", "quadrupole_coupling_eQVzz/h_MHz": {"HSE06": 5.66, "DD-PBE0": 5.65, "r²SCAN": 5.14, "PBEsol": 4.05, "PBEsol on the mesh": 4.14}, "η_in_HSE06": 0.14}, {"nucleus": "¹⁴N", "count": 1, "place_Å": "0.92 0.53 -1.63", "from_the_nearest_atom_with_the_most_spin_Å": 5.29, "neighbours": "3 Al at 1.90 to 1.93 Å and 1 Zn at 2.11 Å", "spin_on_each_atom": {"HSE06": 0.557, "DD-PBE0": 0.553, "r²SCAN": 0.476, "PBEsol": 0.381, "PBEsol on the mesh": 0.384}, "spin_in_its_sphere_in_HSE06": {"s": 0.012, "p": 0.373}, "isotropic_a_MHz": {"HSE06": 4.79, "DD-PBE0": 4.56, "r²SCAN": 9.12, "PBEsol": 2.97, "PBEsol on the mesh": 3.02}, "core's_part_of_a_in_HSE06_MHz": -8.98, "axial_b_MHz": {"HSE06": 8.76, "DD-PBE0": 8.71, "r²SCAN": 7.58, "PBEsol": 5.58, "PBEsol on the mesh": 5.78}, "principal_values_in_HSE06_MHz": [22.3, -4.24, -3.7], "axis_of_b_in_HSE06": "0.81 0.47 -0.34", "quadrupole_coupling_eQVzz/h_MHz": {"HSE06": 5.15, "DD-PBE0": 5.14, "r²SCAN": 4.45, "PBEsol": 3.48, "PBEsol on the mesh": 3.62}, "η_in_HSE06": 0.06}, {"nucleus": "²⁷Al", "count": 2, "place_Å": "2.40 -0.46 4.01", "from_the_nearest_atom_with_the_most_spin_Å": 1.89, "neighbours": "4 N at 1.87 to 1.90 Å", "spin_on_each_atom": {"HSE06": -0.002, "DD-PBE0": -0.002, "r²SCAN": -0.003, "PBEsol": 0.001, "PBEsol on the mesh": 0.001}, "spin_in_its_sphere_in_HSE06": {"s": -0.003, "p": -0.005, "d": 0.004}, "isotropic_a_MHz": {"HSE06": -9.11, "DD-PBE0": -9.04, "r²SCAN": -9.13, "PBEsol": -7.38, "PBEsol on the mesh": -7.37}, "axial_b_MHz": {"HSE06": 0.37, "DD-PBE0": 0.37, "r²SCAN": 0.29, "PBEsol": 0.31, "PBEsol on the mesh": 0.31}, "principal_values_in_HSE06_MHz": [-9.56, -9.4, -8.36], "axis_of_b_in_HSE06": "0.88 -0.45 0.13", "quadrupole_coupling_eQVzz/h_MHz": {"HSE06": 4.82, "DD-PBE0": 4.82, "r²SCAN": 4.59, "PBEsol": 4.57, "PBEsol on the mesh": 4.52}, "η_in_HSE06": 0.29}, {"nucleus": "²⁷Al", "count": 2, "place_Å": "-0.73 -2.26 1.51", "from_the_nearest_atom_with_the_most_spin_Å": 3.79, "neighbours": "4 N at 1.87 to 1.92 Å", "spin_on_each_atom": {"HSE06": -0.003, "DD-PBE0": -0.003, "r²SCAN": -0.003, "PBEsol": 0.001, "PBEsol on the mesh": 0.001}, "spin_in_its_sphere_in_HSE06": {"s": -0.003, "p": -0.004, "d": 0.003}, "isotropic_a_MHz": {"HSE06": -8.47, "DD-PBE0": -8.4, "r²SCAN": -8.14, "PBEsol": -6.56, "PBEsol on the mesh": -6.57}, "axial_b_MHz": {"HSE06": 0.35, "DD-PBE0": 0.35, "r²SCAN": 0.28, "PBEsol": 0.3, "PBEsol on the mesh": 0.31}, "principal_values_in_HSE06_MHz": [-8.87, -8.76, -7.78], "axis_of_b_in_HSE06": "0.16 0.98 -0.07", "quadrupole_coupling_eQVzz/h_MHz": {"HSE06": 4.11, "DD-PBE0": 4.1, "r²SCAN": 3.74, "PBEsol": 3.52, "PBEsol on the mesh": 3.53}, "η_in_HSE06": 0.58}, {"nucleus": "²⁷Al", "count": 1, "place_Å": "-0.81 -0.46 4.02", "from_the_nearest_atom_with_the_most_spin_Å": 1.89, "neighbours": "4 N at 1.87 to 1.89 Å", "spin_on_each_atom": {"HSE06": -0.002, "DD-PBE0": -0.002, "r²SCAN": -0.004, "PBEsol": 0.001, "PBEsol on the mesh": 0.001}, "spin_in_its_sphere_in_HSE06": {"s": -0.003, "p": -0.006, "d": 0.004}, "isotropic_a_MHz": {"HSE06": -7.94, "DD-PBE0": -7.83, "r²SCAN": -7.93, "PBEsol": -6.17, "PBEsol on the mesh": -5.94}, "axial_b_MHz": {"HSE06": 0.3, "DD-PBE0": 0.3, "r²SCAN": 0.21, "PBEsol": 0.24, "PBEsol on the mesh": 0.24}, "principal_values_in_HSE06_MHz": [-8.35, -8.12, -7.34], "axis_of_b_in_HSE06": "0.86 0.49 -0.14", "quadrupole_coupling_eQVzz/h_MHz": {"HSE06": 4.16, "DD-PBE0": 4.16, "r²SCAN": 3.97, "PBEsol": 4.03, "PBEsol on the mesh": 3.96}, "η_in_HSE06": 0.07}], "agreement_between_methods": {"about": "Each is against HSE06. The overlap is 1 − Σ|s − s′|/Σ(|s| + |s′|) over all atoms, and is 1 where their spins are the same. The counts and the mean are over the shells above that have a principal value of 5 MHz or more in HSE06, and the mean is of the changes' sizes, in the principal value whose axis lies nearest to that of HSE06's largest. DD-PBE0 has nearly HSE06's share of exact exchange in this host, so their agreement is little test.", "DD-PBE0": {"overlap_of_the_atoms'_spins": 1.0, "shells_with_the_same_sign_of_a": "7 of 7", "same_strongest_shell": true, "mean_change_in_the_largest_principal_value_percent": 1}, "r²SCAN": {"overlap_of_the_atoms'_spins": 0.94, "shells_with_the_same_sign_of_a": "7 of 7", "same_strongest_shell": true, "mean_change_in_the_largest_principal_value_percent": 11}, "PBEsol": {"overlap_of_the_atoms'_spins": 0.84, "shells_with_the_same_sign_of_a": "7 of 7", "same_strongest_shell": false, "mean_change_in_the_largest_principal_value_percent": 30}}, "host_crystal": {"space_group": "P6_3mc", "primitive_cell_Å": ["3.1071 0.0000 0.0000", "-1.5536 2.6908 0.0000", "0.0000 0.0000 4.9789"], "supercell_matrix": [[-4, 0, 0], [1, -2, 2], [2, 5, 0]], "nearest_image_Å": 12.4}, "run_times": ["a rough start in PBEsol or PBEsol+U, an HSE06 relaxation, and the couplings in HSE06 and then in the three other methods, and in PBEsol on a mesh, in VASP (160 atoms): 4,955 s on 16 vCPUs (AMD EPYC).", "a rough start in PBEsol or PBEsol+U and an HSE06 relaxation of the other state, in VASP (160 atoms): 3,403 s on 16 vCPUs (AMD EPYC)."]}